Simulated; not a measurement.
{"formula": "SrCo2O4", "space_group": "Pmmn", "property": "spin–orbit splittings at the band edges", "method": {"name": "r²SCAN with spin–orbit coupling", "program": "dft", "known_error": "In our tests on 11 semiconductors with no atom heavier than tellurium, r²SCAN's split-off energies were typically 5% under the measured ones (in Carrier and Wei, arXiv:cond-mat/0403409), while its gaps are usually too narrow, and its spin splittings have had only one test against measurement (Sakano et al., arXiv:1205.3005)."}, "notes": ["The bands, and so the gap, were made self-consistent with spin–orbit coupling, with no atom moved.", "The crystal has an inversion, which with time reversal keeps every level twofold, so no band's spins are split.", "Coordinates of k are in the reciprocal axes of the conventional cell.", "The remaining notes are on the crystal's structure and ground state.", "In a compound of low-spin Fe, Co or Ni without moments, the gap in r²SCAN+U can be too wide as well as too narrow."], "values": {"r²SCAN_gap_without_the_coupling_eV": 1.74, "r²SCAN_gap_with_the_coupling_eV": 1.74, "valence_top_at": "near k = (0.37, 0, 0.12)", "conduction_bottom_at": "zone-boundary point k = (0, 0, 0.5)", "valence_spin_splitting_meV": 0, "valence_spin_splitting_coefficient_α_eV_Å": 0, "conduction_spin_splitting_meV": 0, "conduction_spin_splitting_coefficient_α_eV_Å": 0}, "structure": {"origin_choice": 2, "cell": {"a": 5.697, "b": 11.413, "c": 4.946}, "sites": [["Sr", "2a", 0.25, 0.25, 0.1351], ["Sr", "2b", 0.25, 0.75, 0.4558], ["Co", "4c", 0, 0, 0], ["Co", "4e", 0.25, 0.0033, 0.5004], ["O", "4e", 0.25, 0.0876, 0.8295], ["O", "4e", 0.25, 0.5836, 0.1653], ["O", "8g", 0.0021, 0.5894, 0.6656]], "relaxed_in": "r²SCAN+U (U = 2.3 eV on Co)", "starting_structure": "a guess, made by putting other elements into another crystal's structure, and relaxing or resizing it with learned potentials"}, "ground_state": {"method": "r²SCAN+U", "program": "dft", "energy_above_hull_meV_per_atom": 0, "magnetic_order": "none"}, "notes_on_the_results": {"notes": ["Without the coupling, neither edge is a threefold level that lies clear of the other bands, so no split-off energy is given."]}, "run_times": {"this_property": ["r²SCAN single point (28 atoms, 36 k-points): 11 s on 4 vCPUs (AMD EPYC).", "r²SCAN single point (28 atoms, 120 k-points): 12 s on 16 vCPUs (AMD EPYC).", "r²SCAN single point with band energies, 3 runs (28 atoms, 36 k-points): from 11 s (bands at 25 k-points) to 19 s (bands at 71 k-points) on 16 vCPUs (AMD EPYC), summing to 46 s.", "r²SCAN+SOC single point with band energies (28 atoms, 36 k-points, with a search for the band edges over many further k-points): 25 s on 16 vCPUs (AMD EPYC).", "Together these used 23 vCPU-minutes."]}}